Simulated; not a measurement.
{"formula": "Ca3Si2O6(OH)2·2H2O", "space_group": "Cc", "property": "second-order optical susceptibility", "method": {"name": "r²SCAN perturbation theory to third order, for the electrons at low frequency with the ions held", "program": "The DFT code, with our own scripts for the figures over directions", "known_error": "In our tests on 17 crystals with gaps over 1.5 eV in r²SCAN, a main entry was typically 15% from the one measured with infrared light and at worst 3 times it, in NaNO₂, and small entries were far rougher."}, "notes": ["The response has local fields but no excitons, and keeps r²SCAN's own gap, which is about 5.5 eV on its k-mesh, though a mesh can miss the band edges.", "d is half of χ⁽²⁾, in Voigt's notation with x along a, y along b and z normal to both. Symmetry, and Kleinman's at low frequency, gives the entries that aren't listed, and all change sign in the inverted crystal.", "A powder's d is Kurtz and Perry's root mean square over orientations, which ignores phase matching. The largest d is a size, without its sign.", "Miller's ratio is the powder's d over the cube of the mean linear susceptibility.", "The groups that contain hydrogen are held in one orientation here. In a real crystal such groups often turn or are disordered, which can average their share of the effect away.", "A direction in square brackets is a lattice vector's.", "The remaining notes are on the crystal's structure and ground state.", "The gap in r²SCAN is typically 20 to 30% too narrow, by our tests."], "values": {"powder_d_pm_per_V": 0.22, "largest_d_with_pump_and_harmonic_polarised_alike_pm_per_V": 0.4, "light_polarised_for_that_d": "along [201]", "d_pm_per_V": {"d11": 0.36, "d12": -0.19, "d13": 0.11, "d33": 0.11, "d32": 0.1, "d31": 0.07}, "refractive_indices_for_light_polarised": {"at θ = 66° from z and φ = 0° from x": 1.635, "along b": 1.639, "at θ = 24° from z and φ = 180° from x": 1.652}, "miller_ratio_pm_per_V": 0.045}, "measured": ["Measured: refractive index 1.62 (afwillite, powder, mean index).", "Measured: refractive index 1.62 (afwillite, at 589 nm)."], "structure": {"cell": {"a": 16.212, "b": 5.627, "c": 11.612, "beta": 126.37}, "sites": [["Ca", "4a", 0, 0.2004, 0], ["Ca", "4a", 0.1187, 0.2195, 0.8212], ["Ca", "4a", 0.1836, 0.2878, 0.5786], ["H", "4a", 0.2979, 0.3002, 0.1577], ["H", "4a", 0.3233, 0.1554, 0.5223], ["H", "4a", 0.3267, 0.3665, 0.054], ["H", "4a", 0.3496, 0.0225, 0.7887], ["H", "4a", 0.4063, 0.262, 0.9522], ["H", "4a", 0.4375, 0.112, 0.0852], ["Si", "4a", 0.2222, 0.2314, 0.2888], ["Si", "4a", 0.4738, 0.1974, 0.7893], ["O", "4a", 0.0345, 0.0597, 0.3691], ["O", "4a", 0.0439, 0.4772, 0.8938], ["O", "4a", 0.1499, 0.0151, 0.1834], ["O", "4a", 0.1623, 0.4801, 0.2268], ["O", "4a", 0.2459, 0.1555, 0.4454], ["O", "4a", 0.2678, 0.3591, 0.0575], ["O", "4a", 0.3308, 0.2315, 0.3107], ["O", "4a", 0.3644, 0.1945, 0.7764], ["O", "4a", 0.4368, 0.2813, 0.0546], ["O", "4a", 0.4414, 0.159, 0.6293]], "relaxed_in": "r²SCAN", "starting_structure": "a calculated one from the Materials Project"}, "ground_state": {"method": "r²SCAN", "program": "dft", "energy_above_hull_meV_per_atom": 0, "magnetic_order": "none"}, "run_times": {"this_property": ["r²SCAN DFPT Raman tensors and χ⁽²⁾ with their ground state (42 atoms, 18 k-points, 32-point k-mesh for the density and further k-points of its own for the field's response): 3.0 min on 16 vCPUs (Intel Xeon)."]}}